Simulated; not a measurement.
{"formula": "Ag4TiS4", "space_group": "I-42m", "property": "elastic stiffness", "method": {"name": "r²SCAN, from the stresses under small strains with the atoms relaxed, at 0 K", "program": "dft", "known_error": "In our tests of r²SCAN on semiconductors and insulators without moments, the bulk modulus was typically 6% from the measured one (167 crystals), and the shear modulus 4%, mostly too high (57)."}, "notes": ["The remaining notes are on the crystal's structure and ground state.", "r²SCAN puts Cu's and Ag's filled d levels too high, so such a compound's gap is typically 0.6 to 1.1 eV too narrow, and can close."], "caution": "Some of these results are doubtful; see the notes after them.", "structure": {"cell": {"a": 6.045, "c": 10.713}, "sites": [["Ag", "4c", 0, 0.5, 0], ["Ag", "4e", 0, 0, 0.2984], ["Ti", "2a", 0, 0, 0], ["S", "8i", 0.2179, 0.2179, 0.1268]], "relaxed_in": "r²SCAN", "starting_structure": "a calculated one, made by putting other elements into a structure from the Materials Project or the Crystallography Open Database and relaxing it with the learned potential PET-OMat"}, "values": {"bulk_modulus_GPa": null, "shear_modulus_GPa": null, "young_modulus_GPa": null, "poisson_ratio": null, "elastically_stable": null, "elastic_constants_GPa": null, "density_g_per_cm3": 5.15}, "ground_state": {"method": "r²SCAN", "program": "dft", "energy_above_hull_meV_per_atom": 7, "magnetic_order": "none"}, "notes_on_the_results": {"notes": ["A strain of about 1% moves atoms by up to 0.42 Å, and that cell ends about 3 meV per atom below the relaxed crystal. So the crystal is unstable, or only a small barrier keeps it from a lower structure, and there are no reliable elastic constants. Atoms of the site Ag1, counting that element's sites in the structure's order, move furthest, one of them roughly along b, under the strain ε₂ = −1%, ε₅ = +1.5% (x along a and y in the plane of a and b).", "A linear fit to the stresses all the same gives, in GPa, C₁₁ = 77.3, C₁₂ = 33.7, C₁₃ = 29.3, C₃₃ = 32.9, C₄₄ = −3.3, C₆₆ = 31.3 (atoms relaxed under strains of about 1%, x along a and y in the plane of a and b). By those the crystal would be mechanically unstable. These numbers may be far off, and don't count as results.", "That fit includes the lower structure's stress, so its numbers aren't this crystal's."]}, "run_times": {"this_property": ["r²SCAN relaxation in a fixed cell for the elastic constants, 2 runs (9 atoms, 5×5×5 k-mesh): 28 s (8 steps) and 34 s (9 steps) on 16 vCPUs (AMD EPYC).", "r²SCAN relaxation in a fixed cell for the elastic constants, 2 runs (9 atoms, 5×5×5 k-mesh): 45 s (5 steps) and 50 s (6 steps) on 4 vCPUs (AMD EPYC).", "Together these used 23 vCPU-minutes."]}}